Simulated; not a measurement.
{"formula": "EuTe", "space_group": "Fm-3m", "property": "the band gap in LAK, TASK, mTASK or HLE17, semilocal stand-ins for a hybrid", "method": {"name": "a meta-GGA made for gaps, starting from the crystal as relaxed in r²SCAN+rVV10", "program": "VASP 6.6.1", "settings": {"functional": "TASK"}, "run_in": "TASK", "in_general": "Each meta-GGA is self-consistent on the ground state's structure and magnetic order, without spin–orbit coupling. In our tests against measured gaps, mean errors for s–p semiconductors and wide-gap insulators were: TASK +0.1 and −0.5 eV, mTASK +0.4 and +0.5, LAK −0.2 and −2.4, HLE17 −0.3 and −1.7, and r²SCAN −0.6 and −2.5. All were low for oxides with empty d shells, and TASK averaged −0.7 in oxides and fluorides. VASP gives the levels, and our own scripts find the band edges. Any check in GPAW calls Libxc through a wrapper of our own for LAK and HLE17, and makes some of its PAW files afresh.", "caveats": ["In an insulator, potentials of this kind put the f levels of Eu too near the Fermi level. So a real gap that involves them usually comes out too small, and is often missing where the shell holds electrons.", "The ground state's runs didn't search the filling of the open d or f shell, so a state of lower energy, perhaps with a gap, may have been missed."]}, "notes": ["In an insulator, potentials of this kind put the f levels of Eu too near the Fermi level. So a real gap that involves them usually comes out too small, and is often missing where the shell holds electrons."], "values": {"band_gap_in_TASK_in_eV": 0, "excess_of_the_least_direct_gap_over_the_band_gap_in_TASK_in_eV": null}, "structure": {"cell": {"a": 6.507}, "sites": [["Eu", "4a", 0, 0, 0], ["Te", "4b", 0.5, 0.5, 0.5]], "relaxed_in": "r²SCAN+rVV10", "starting_structure": "a measured one from the Crystallography Open Database"}, "notes_on_the_results": {"notes": ["Band gap in TASK, by VASP, on the structure and in the magnetic order that r²SCAN+rVV10 gave: none, as the valence and conduction bands overlap, by at least 0.18 eV. It is a half-metal, with a gap of 2.95 eV in the minority spin. It keeps the ground state's symmetry and order of moments, so a gapped state with the orbitals or the charges ordered otherwise would be missed.", "Band gap in r²SCAN+rVV10 itself, by our DFT code in the ground state: none, as the valence and conduction bands overlap, by at least 0.22 eV.", "Moments within atomic spheres in TASK: Eu 6.92 μB (r²SCAN+rVV10 has 6.89)."]}, "run_times": {"this_calculation": ["VASP, TASK ground state and band-edge search, including its r²SCAN start (2 atoms, 7×7×7 k-mesh, spin-polarised): 5.7 min on 16 vCPUs (Intel Xeon)."]}}